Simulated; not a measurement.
{"formula": "CsCdNpTe3", "space_group": "Cmcm", "property": "orbital make-up of the electronic states", "method": {"name": "r²SCAN+rVV10, with Löwdin's projections of the states", "program": "our DFT code", "known_error": "In our tests on 61 crystals, our DFT code and VASP agreed within 0.05 eV on a centre and 1 point on a share nine times in ten, but another choice of orbitals often changes a share by 10 to 60% of itself, and typically moves a centre by 0.1 eV, or by 0.3 for an early metal's d and 0.7 for a metal's p."}, "notes": ["Our DFT code projects the states on free atoms' orbitals, made orthogonal by Löwdin's method, and our own script averages over energy, so counts and shares are approximate.", "A shell's centre is the mean energy of the middle 80% of its filled states, over all its element's atoms, and its marks are the means around their 10% and 90% points. Its count includes its share of the bonds, so a formally empty shell has one too.", "In our tests against measurement (in arXiv:1505.05245 and arXiv:2007.11150), r²SCAN put the d states of Zn and Cd 1.6 to 3.2 eV too high.", "Energies are from the valence-band top, and states are counted down to −12 eV, or −17 for Cs 5p, Cd 4d, Np 6d, Te 5s and Te 5p. A shell may have gaps between its marks, so its centre is a mean and needn't be a level. Weight in a distant band can pull a mark far out, and the centre too.", "In reality the 5f states of Np are much changed by spin–orbit coupling and by correlation, which are left out, so their figures are only a rough guide.", "The shares of the highest filled and the lowest empty state are means over any states that are degenerate with them. Those within 0.3 eV can differ, since a flatter band nearby can outweigh that state.", "The rest of the states lies in shells that aren't named, such as most elements' outer s, or in no orbital, as between the atoms. Most metals' empty p shells aren't projected on, so their neighbours' counts and shares take in part of that weight.", "The empty d shell of Cs isn't projected on, so the other atoms' shares take in part of that weight.", "The d shell of Np is wide enough to take in part of the neighbours' states, so its weight in the filled states can be too high.", "These states are calculated without spin–orbit coupling, which would split Cs 5p and Te 5p.", "The remaining notes are on the crystal's structure and ground state.", "A partly filled 5f shell has several states in r²SCAN, and a calculation can end in one that is up to 0.1 eV per atom above the lowest, with another gap and another ranking of the magnetic orders.", "The ground state's moments on neptunium are the spins alone, without the orbital moments that spin–orbit coupling brings. The real moments on neptunium, and their order, may be quite different, or they may vanish.", "With moments on an open 5f shell, the gap in r²SCAN+rVV10 was typically one to two thirds of HSE06's in our tests, both without spin–orbit coupling, which may narrow them.", "With spin–orbit coupling a gap in r²SCAN+rVV10 is usually too narrow, so it needn't be nearer the real one than the gap without.", "r²SCAN+rVV10 can choose the wrong magnetic order, or give one to a crystal that really has none."], "caution": "The crystal's structure or ground state is in some doubt; see the notes after the results.", "values": {"filled_shells": {"Cs 5p": {"electrons_per_atom": 6.0, "centre_eV": -9.12, "lower_mark_eV": -9.4, "upper_mark_eV": -8.9}, "Cd 4d": {"electrons_per_atom": 10.0, "centre_eV": -9.19, "lower_mark_eV": -9.7, "upper_mark_eV": -8.9}, "Np 6d": {"electrons_per_atom": 2.0, "centre_eV": null, "lower_mark_eV": null, "upper_mark_eV": -1.8}, "Np 5f": {"electrons_per_atom": 4.2, "centre_eV": -0.79, "lower_mark_eV": -1.7, "upper_mark_eV": -0.4}, "Te 5s": {"electrons_per_atom": 1.8, "centre_eV": -11.03, "lower_mark_eV": -11.7, "upper_mark_eV": -8.5}, "Te 5p": {"electrons_per_atom": 4.8, "centre_eV": -2.39, "lower_mark_eV": -4.1, "upper_mark_eV": -1.4}}, "shares_within_0.3_eV_of_the_valence_band_top_percent": {"Np 5f": 63, "Te 5p": 32, "Np 6d": 3, "the rest": 2}, "shares_within_0.3_eV_of_the_conduction_band_bottom_percent": {"Np 5f": 82, "Np 6d": 10, "Te 5p": 2, "the rest": 5}, "shares_of_the_highest_filled_state_percent": {"Np 5f": 59, "Te 5p": 40, "the rest": 1}, "shares_of_the_lowest_empty_state_percent": {"Np 6d": 68, "Te 5p": 7, "Te 5s": 1, "the rest": 25}, "other_spins_edge_below_the_valence_band_top_eV": 0.92, "other_spins_edge_above_the_conduction_band_bottom_eV": 0.32, "top_and_bottom_have_opposite_spins": false}, "structure": {"cell": {"a": 4.597, "b": 16.638, "c": 11.987}, "sites": [["Cs", "4c", 0, 0.2526, 0.25], ["Cd", "4c", 0, 0.5403, 0.25], ["Np", "4a", 0, 0, 0], ["Te", "4c", 0, 0.9351, 0.25], ["Te", "8f", 0, 0.3728, 0.5503]], "relaxed_in": "r²SCAN+rVV10", "starting_structure": "a calculated one from the Open Quantum Materials Database"}, "ground_state": {"method": "r²SCAN+rVV10", "program": "our DFT code", "energy_above_hull_meV_per_atom": 0, "magnetic_order": "ferromagnetic", "kind_of_order_is_decided_in_this_method": false}, "notes_on_the_results": {"notes": ["Part of Np 6d lies far down, among the s bands, which pull its lower mark down to −10.8 eV, and can pull its centre too, which comes out at −3.60 eV, so neither is given as a value.", "The highest energy at which Cs 5p holds most of the states is −8.99 eV, with no empty range between that and the next filled states.", "The remaining notes are on the crystal's structure and ground state.", "The magnetic order is undecided, since the lowest states are too close to rank with confidence.", "The gap depends on the order: in r²SCAN+rVV10 and on the same k-points, another state, with opposed spins and no net moment, has a gap that is 0.08 eV wider."]}, "run_times": {"this_property": ["Our DFT code, r²SCAN+rVV10 single point with density of states (12 atoms, 108 k-points, 845-point k-mesh for the density of states, spin-polarised): 4.0 min on 16 vCPUs (Intel Xeon)."]}}